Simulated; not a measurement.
{"formula": "Sc2Co", "space_group": "I4/mcm", "property": "phonon-limited electrical resistivity", "method": {"name": "An attempt at harmonic phonons and their coupling to the electrons by linear response in r²SCAN, without spin–orbit coupling", "program": "dft", "known_error": "In our tests, several metals that have been made had an imaginary phonon in PBEsol, and of the 48 that didn't, three had one in r²SCAN."}, "notes": ["The run wasn't on the structure given, but on the one to which it relaxes again in r²SCAN without moments.", "The remaining notes are on the crystal's structure and ground state.", "r²SCAN puts the magnetic metals Cr, Fe and Co too low in energy beside many of their compounds, so one that has been made can seem unstable, most of all where that element is among its competing phases.", "r²SCAN can give a metal moments that are too large, or that the real one lacks, and can choose the wrong order."], "caution": "The crystal's structure or ground state is in some doubt; see the notes after the results.", "structure": {"cell": {"a": 6.325, "c": 5.623}, "sites": [["Sc", "8h", 0.1797, 0.6797, 0], ["Co", "4a", 0, 0, 0.25]], "relaxed_in": "r²SCAN", "starting_structure": "a measured one from the Crystallography Open Database"}, "values": {"resistivity_300K_microohm_cm": null}, "ground_state": {"method": "r²SCAN", "program": "dft", "energy_above_hull_meV_per_atom": 63, "magnetic_order": "antiferromagnetic"}, "notes_on_the_results": {"notes": ["No value is given. The ground state has moments, which a run in PBEsol didn't keep, and this calculation is of the crystal without them.", "In r²SCAN it has an imaginary harmonic phonon, of 1.2i meV at q = (0, 0, 0.4) in the reciprocal axes of the cell that is given, which is small enough to be an error of the meshes or the functional. Over the two modes of that frequency, Sc has 81% of the atoms' mean square displacement and Co 19%. That displacement is 95% in the plane of a and b. Of the mean square motion between Sc and its nearest neighbours (Co), 31% is along the bonds and the rest across them. There were 4 runs, in which the phonons' mesh, the k-points and the Fermi surface's mesh stood for supercells of the following widths. At 11, 34 and 90 Å, some phonons came out imaginary between the calculated wavevectors. At 16, 32 and 95 Å, the same happened. At 19, 38 and 113 Å, a calculated phonon was imaginary, at 1.2i meV. At 19, 56 and 113 Å, the same happened.", "The remaining notes are on the crystal's structure and ground state.", "Learned potentials relaxed some other structures of this formula and put them higher, and DFT didn't calculate them, so one may still be lower."]}, "run_times": {"this_property": ["r²SCAN single point, 2 runs (6 atoms): 6 s (72 k-points) and 18 s (768 k-points) on 4 vCPUs (Intel Xeon).", "r²SCAN relaxation (6 atoms, 7×7×7 k-mesh, 5 steps): 8 s on 4 vCPUs (AMD EPYC 9R45).", "r²SCAN DFPT electron–phonon coupling with its ground state, Boltzmann resistivity and Eliashberg equations, completed despite an imaginary phonon, 4 runs (6 atoms): from 3.4 min (6×6×6 k-mesh, 3×3×3 q-mesh, 18×18×18 fine k- and q-mesh) to 12 h (1,215 k-points, 45-point q-mesh, 9,720-point fine k- and q-mesh) on 60 vCPUs (Intel Xeon), summing to 21 h.", "Together these used 1269 vCPU-hours."]}}